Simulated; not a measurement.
{"formula": "Lu3Pd5", "space_group": "Cmcm", "property": "Bader charges", "method": {"name": "r²SCAN, with Bader's analysis of the density", "program": "our DFT code", "known_error": "In our tests on over 100 crystals, our DFT code's and VASP's mean charges of an element differed by 0.01 e in the median, and by about 0.3 e at most, in perchlorates, where our DFT code's match a calculation with all the electrons."}, "notes": ["Sites are numbered by element in the order of the structure's list, and are given only where an element's atoms differ by 0.05 e or more.", "A Bader charge is not an oxidation state: in a salt it's usually smaller, and in an alloy it also counts how the atoms share the space.", "Our own script averages the atoms' charges, and gives any maximum of the density on a bond between two like atoms of a non-metal or metalloid to those atoms.", "Electrons between the atoms, as in an electride, count as an atom's unless the density has a maximum there."], "values": {"mean_charges_e": {"Lu": 1.67, "Pd": -1.0}, "charges_of_unlike_sites_e": {"Pd1": -0.78, "Pd2": -1.09, "Pd3": -1.02}, "mean_basin_volumes_Å3": {"Lu": 14.1, "Pd": 21.2}}, "structure": {"cell": {"a": 9.029, "b": 7.015, "c": 9.357}, "sites": [["Lu", "4c", 0, 0.1084, 0.25], ["Lu", "8e", 0.2951, 0, 0], ["Pd", "4c", 0, 0.5055, 0.25], ["Pd", "8f", 0, 0.1935, 0.5423], ["Pd", "8g", 0.2247, 0.7739, 0.25]], "relaxed_in": "r²SCAN", "starting_structure": "a calculated one from the Open Quantum Materials Database"}, "ground_state": {"method": "r²SCAN", "program": "our DFT code", "energy_above_hull_meV_per_atom": 0, "magnetic_order": "none"}, "run_times": {"this_property": ["Our DFT code, r²SCAN single point with Bader charges (16 atoms, 294 k-points): 34 s on 16 vCPUs (AMD EPYC)."]}}